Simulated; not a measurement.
{"formula": "La5BiTe5", "space_group": "C2/m", "property": "band gap", "method": {"name": "HSE06, without phonons or spin–orbit coupling, but for the values that name the coupling", "program": "dft", "known_error": "In our tests HSE06 closed several narrow gaps, of up to 0.3 eV, and an optical one of 0.75 eV. A zero can also be false where the real crystal has a lower symmetry."}, "notes": ["The calculation keeps the crystal's symmetry, so it could miss a gap that needs orbitals or charges to order, or atoms to pair."], "values": {"band_gap_eV": 0.0, "band_gap_with_spin_orbit_eV": 0.0}, "structure": {"cell": {"a": 14.46, "b": 6.484, "c": 9.15, "beta": 108.3}, "sites": [["La", "2a", 0, 0, 0], ["La", "4i", 0.3349, 0, 0.6637], ["La", "4i", 0.3358, 0, 0.1725], ["Bi", "2b", 0, 0.5, 0], ["Te", "2d", 0, 0.5, 0.5], ["Te", "4i", 0.1639, 0, 0.3359], ["Te", "4i", 0.1675, 0, 0.8325]], "relaxed_in": "r²SCAN+rVV10", "starting_structure": "a guess, made by putting other elements into a known structure and scaling its cell"}, "ground_state": {"method": "r²SCAN+rVV10", "program": "dft", "energy_above_hull_meV_per_atom": 30, "band_gap_eV": 0.0, "band_gap_with_spin_orbit_eV": 0.0, "magnetic_order": "none"}, "notes_on_the_results": {"notes": ["When HSE06 is made self-consistent with spin–orbit coupling, there is still no gap."]}, "run_times": {"this_property": ["HSE06 single point with band energies (11 atoms, 36 k-points, bands at 10 k-points): 57 s on 16 vCPUs (Intel Xeon).", "r²SCAN+SOC single point with band energies (11 atoms, 72 k-points, with a search for the band edges over many further k-points): 82 s on 16 vCPUs (Intel Xeon).", "HSE06+SOC single point with band energies (11 atoms, 36 k-points, bands at 3 k-points): 4.1 min on 32 vCPUs (Intel Xeon).", "r²SCAN single point (11 atoms, 30 k-points): 21 s on 4 vCPUs (Intel Xeon).", "r²SCAN single point (11 atoms, 240 k-points): 12 s on 16 vCPUs (AMD EPYC).", "r²SCAN single point with band energies (11 atoms, 120 k-points, bands at 175 k-points): 28 s on 16 vCPUs (Intel Xeon).", "Together these used 3.0 vCPU-hours."]}}